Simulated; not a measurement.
{"formula": "Ba5V5O14", "space_group": "C2", "property": "electric field gradients and quadrupole couplings", "method": {"name": "r²SCAN+U (U = 1 eV on V)", "program": "dft", "known_error": "In our tests on 74 crystals, none a known magnet or with a U, 83 quadrupole couplings lay typically 10% from the measured ones, but small ones can be far off, and in four salts with nearly degenerate d orbitals Fe's Mössbauer splittings were mostly 1.6 to 3 times too large."}, "notes": ["The gradients are for atoms at rest. Vzz is the tensor's principal value of largest size. A coupling is the size of eQVzz/h, for the isotope's tabulated quadrupole moment Q (Stone, IAEA, INDC(NDS)-0833, 2021). A site's number counts its element's sites in the structure's order.", "The gradients are those of the magnetic state, whose order, uneven filling of the orbitals or slight distortion can give a site a gradient or an asymmetry that the structure's symmetry forbids. Where it makes a site's atoms differ, the largest is given. An NQR line leaves out the hyperfine field of that order, which would split it.", "The remaining notes are on the crystal's structure and ground state.", "In our tests on oxides, the gap in r²SCAN with a U missed measured ones by 0.5 eV on average, and was about as often too wide as too narrow.", "r²SCAN+U can choose the wrong magnetic order, or give one to a crystal that really has none."], "caution": "Some of these results are doubtful; see the notes after them.", "structure": {"cell": {"a": 10.009, "b": 5.782, "c": 12.004, "beta": 90.45}, "sites": [["Ba", "2a", 0, 0, 0], ["Ba", "4c", 0.1674, 0.5317, 0.7672], ["Ba", "4c", 0.1662, 0.5331, 0.4243], ["V", "2b", 0, 0.0288, 0.5], ["V", "4c", -0.0003, 0.0315, 0.7129], ["V", "4c", 0.1671, 0.5338, 0.1298], ["O", "4c", 0.0732, 0.2586, 0.6034], ["O", "4c", 0.0791, 0.8087, 0.599], ["O", "4c", 0.0841, 0.2816, 0.1795], ["O", "4c", 0.0826, 0.7762, 0.1972], ["O", "4c", 0.1514, 0.0359, 0.3942], ["O", "4c", 0.1659, 0.0356, 0.8075], ["O", "4c", 0.1712, 0.6029, 0.9914]], "relaxed_in": "r²SCAN+U (U = 1 eV on V)", "starting_structure": "a calculated one from the Materials Project"}, "values": {"sites": {"Ba1": {"Vzz_1e21_V_per_m2": -13.0, "asymmetry": 0.21, "isotope": "137Ba", "quadrupole_coupling_size_MHz": 74.0, "highest_NQR_line_MHz": 37.3}, "Ba2": {"Vzz_1e21_V_per_m2": -8.52, "asymmetry": 0.08, "isotope": "137Ba", "quadrupole_coupling_size_MHz": 48.6, "highest_NQR_line_MHz": 24.3}, "Ba3": {"Vzz_1e21_V_per_m2": 7.5, "asymmetry": 0.24, "isotope": "137Ba", "quadrupole_coupling_size_MHz": 42.8, "highest_NQR_line_MHz": 21.6}, "V1": {"Vzz_1e21_V_per_m2": 6.95, "asymmetry": 0.1, "Vzz_axis": "at 44° to its shortest bond (to O)", "isotope": "51V", "quadrupole_coupling_size_MHz": 8.74, "highest_NQR_line_MHz": 1.87}, "V2": {"Vzz_1e21_V_per_m2": -5.28, "asymmetry": 0.34, "Vzz_axis": "at 74° to its shortest bond (to O)", "isotope": "51V", "quadrupole_coupling_size_MHz": 6.64, "highest_NQR_line_MHz": 1.41}, "V3": {"Vzz_1e21_V_per_m2": -3.64, "asymmetry": 0.57, "Vzz_axis": "at 57° to its shortest bond (to O)", "isotope": "51V", "quadrupole_coupling_size_MHz": 4.57, "highest_NQR_line_MHz": 0.946}, "O1": {"Vzz_1e21_V_per_m2": 2.01, "asymmetry": 0.95, "isotope": "17O", "quadrupole_coupling_size_MHz": 1.25, "highest_NQR_line_MHz": 0.332}, "O2": {"Vzz_1e21_V_per_m2": -2.06, "asymmetry": 0.99, "isotope": "17O", "quadrupole_coupling_size_MHz": 1.28, "highest_NQR_line_MHz": 0.338}, "O3": {"Vzz_1e21_V_per_m2": 2.22, "asymmetry": 1.0, "isotope": "17O", "quadrupole_coupling_size_MHz": 1.38, "highest_NQR_line_MHz": 0.364}, "O4": {"Vzz_1e21_V_per_m2": 3.34, "asymmetry": 0.33, "isotope": "17O", "quadrupole_coupling_size_MHz": 2.07, "highest_NQR_line_MHz": 0.607}, "O5": {"Vzz_1e21_V_per_m2": -2.94, "asymmetry": 0.52, "isotope": "17O", "quadrupole_coupling_size_MHz": 1.82, "highest_NQR_line_MHz": 0.521}, "O6": {"Vzz_1e21_V_per_m2": 2.95, "asymmetry": 0.24, "isotope": "17O", "quadrupole_coupling_size_MHz": 1.83, "highest_NQR_line_MHz": 0.542}, "O7": {"Vzz_1e21_V_per_m2": -1.22, "asymmetry": 0.83, "isotope": "17O", "quadrupole_coupling_size_MHz": 0.755, "highest_NQR_line_MHz": 0.205}}}, "ground_state": {"method": "r²SCAN+U", "program": "dft", "energy_above_hull_meV_per_atom": 1, "magnetic_order": "ferromagnetic", "kind_of_order_is_decided_in_this_method": false}, "notes_on_the_results": {"notes": ["By Löwdin's projections, V1's d orbitals hold 3.25 electrons, and dxy + dx²−y² − (dxz + dyz)/2 − dz² is +0.50, with z along the axis of Vzz; V2's d orbitals hold 3.34 electrons, and dxy + dx²−y² − (dxz + dyz)/2 − dz² is −0.46, with z along the axis of Vzz; V3's d orbitals hold 3.31 electrons, and dxy + dx²−y² − (dxz + dyz)/2 − dz² is −0.31, with z along the axis of Vzz. These counts move charge from anions to cations, so they compare only between sites with like neighbours, and to about 0.03 electron. A positive imbalance makes Vzz more positive, but uneven p orbitals, which aren't counted, often outweigh it.", "Where the asymmetry is near 1, Vzz's sign and axis say little.", "The remaining notes are on the crystal's structure and ground state.", "The lowest calculated mixture of competing phases rests on the fitted energy of V, with which that metal's compounds are usually off by 0.1 eV for each of its atoms, and seldom by over 0.3. Alloys and other metal-rich compounds of V are left out in r²SCAN+U, and one of them might lower the mixture.", "The magnetic order is undecided, since the lowest states are too close to rank with confidence.", "The gap depends on the order: in r²SCAN+U and on the same k-points, another state, with opposed spins and no net moment, has a gap that is 0.06 eV wider.", "The electrons with a U may settle in several states, and this is the lowest that a search found in this cell."]}, "run_times": {"this_property": ["r²SCAN+U single point with electric field gradients (24 atoms, 128 k-points, spin-polarised): 74 s on 16 vCPUs (AMD EPYC).", "r²SCAN+U single point (24 atoms, 128 k-points, spin-polarised): 1.7 min on 16 vCPUs (AMD EPYC).", "Together these used 47 vCPU-minutes."]}}